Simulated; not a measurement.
{"formula": "SrInIO6", "space_group": "P-31c", "property": "electric field gradients and quadrupole couplings", "method": {"name": "r²SCAN", "program": "dft", "known_error": "In our tests on 74 crystals, 83 quadrupole couplings of various elements lay typically 10% from the measured ones, and within 25% four times in five, though small ones can be far off."}, "notes": ["The gradients are for atoms at rest. Vzz is the tensor's principal value of largest size. A coupling is the size of eQVzz/h, for the isotope's tabulated quadrupole moment Q (Stone, IAEA, INDC(NDS)-0833, 2021).", "Spin–orbit coupling is left out, which can move the gradients at and beside In and I. In our tests it moved some heavy elements' by next to nothing, and Bi's in Bi₂Se₃ by over half.", "The remaining notes are on the crystal's structure and ground state.", "The gap in r²SCAN is typically 20 to 30% too narrow, by our tests."], "structure": {"cell": {"a": 5.412, "c": 10.489}, "sites": [["Sr", "2b", 0, 0, 0], ["In", "2c", "1/3", "2/3", 0.25], ["I", "2d", "2/3", "1/3", 0.25], ["O", "12i", 0.0384, 0.3915, 0.6466]], "relaxed_in": "r²SCAN", "starting_structure": "a calculated one from the Alexandria database"}, "values": {"sites": {"Sr": {"Vzz_1e21_V_per_m2": -2.71, "asymmetry": 0.0, "isotope": "87Sr", "quadrupole_coupling_size_MHz": 20.0, "highest_NQR_line_MHz": 3.33}, "In": {"Vzz_1e21_V_per_m2": 7.92, "asymmetry": 0.0, "isotope": "115In", "quadrupole_coupling_size_MHz": 148, "highest_NQR_line_MHz": 24.6}, "I": {"Vzz_1e21_V_per_m2": 1.81, "asymmetry": 0.0, "Vzz_axis": "along c", "isotope": "127I", "quadrupole_coupling_size_MHz": 30.1, "highest_NQR_line_MHz": 9.03}, "O": {"Vzz_1e21_V_per_m2": 13.9, "asymmetry": 0.41, "isotope": "17O", "quadrupole_coupling_size_MHz": 8.58, "highest_NQR_line_MHz": 2.5}}}, "ground_state": {"method": "r²SCAN", "program": "dft", "energy_above_hull_meV_per_atom": 0, "magnetic_order": "none"}, "notes_on_the_results": {"notes": ["By Löwdin's projections, I's p orbital along the axis of Vzz holds 0.82 electrons, and the two across it 0.83 each on average. These counts move charge from anions to cations, so they compare only between sites with like neighbours, and to about 0.03 electron. In our tests an imbalance of under 0.2 electron followed the gradient poorly."]}, "run_times": {"this_property": ["r²SCAN single point with electric field gradients (18 atoms, 196 k-points): 23 s on 4 vCPUs (Intel Xeon).", "r²SCAN single point (18 atoms, 196 k-points): 31 s on 4 vCPUs (Intel Xeon).", "Together these used 3.6 vCPU-minutes."]}}